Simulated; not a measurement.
{"formula": "LaAu3", "space_group": "Fm-3m", "property": "orbital make-up of the electronic states", "method": {"name": "r²SCAN, with Löwdin's projections of the states", "program": "our DFT code", "known_error": "In our tests on 61 crystals, our DFT code and VASP agreed within 0.05 eV on a centre and 1 point on a share nine times in ten, but another choice of orbitals often changes a share by 10 to 60% of itself, and typically moves a centre by 0.1 eV, or by 0.3 for an early metal's d and 0.7 for a metal's p."}, "notes": ["Our DFT code projects the states on free atoms' orbitals, made orthogonal by Löwdin's method, and our own script averages over energy, so counts and shares are approximate.", "A shell's centre is the mean energy of the middle 80% of its filled states, over all its element's atoms, and its marks are the means around their 10% and 90% points. Its count includes its share of the bonds, so a formally empty shell has one too.", "Energies are from the Fermi level, and states are counted down to −12 eV, or −17 for La 5d. A shell may have gaps between its marks, so its centre is a mean and needn't be a level. Weight in a distant band can pull a mark far out, and the centre too.", "Densities of states are of both spins, and are converged to about 5%, except beside narrow peaks and in dips. Those at the Fermi level are averaged over about 0.1 eV, so beside a steep edge they take in its tail.", "The d shell of La is wide enough to take in part of the neighbours' states, so its weight in the filled states and at the Fermi level can be too high.", "The f shell of La is empty in the free atom, so its count is mixed in from other states, and its weight in the filled states and at the Fermi level depends much on the projection.", "These states are calculated without spin–orbit coupling, which would split Au 5d."], "caution": "Some of these results are doubtful; see the notes after them.", "values": {"filled_shells": {"La 5d": {"electrons_per_atom": 2.3, "centre_eV": -3.37, "lower_mark_eV": -5.9, "upper_mark_eV": -0.6}, "La 4f": {"electrons_per_atom": 0.2, "centre_eV": -2.93, "lower_mark_eV": -5.4, "upper_mark_eV": -0.4}, "Au 5d": {"electrons_per_atom": 9.7, "centre_eV": -4.44, "lower_mark_eV": -5.6, "upper_mark_eV": -3.2}}, "states_at_the_fermi_level_per_eV_per_atom": 0.25, "mean_states_per_eV_per_atom_in_ranges_from_the_fermi_level": {"−1.5 to 0 eV": 0.28, "−0.3 to 0 eV": 0.22, "0 to 0.3 eV": 0.43, "0 to 1.5 eV": 0.52}, "shares_at_the_fermi_level_percent": {"La 5d": 42, "Au 5d": 8, "La 4f": 7, "the rest": 44}, "states_at_the_fermi_level_per_eV_per_atom_of_its_element": {"La 5d": 0.42, "La 4f": 0.068, "Au 5d": 0.027}}, "structure": {"cell": {"a": 7.102}, "sites": [["La", "4a", 0, 0, 0], ["Au", "4b", 0.5, 0.5, 0.5], ["Au", "8c", 0.25, 0.25, 0.25]], "relaxed_in": "r²SCAN", "starting_structure": "a calculated one from the Alexandria database"}, "ground_state": {"method": "r²SCAN", "program": "our DFT code", "energy_above_hull_meV_per_atom": 69, "magnetic_order": "none"}, "notes_on_the_results": {"notes": ["Within 1.5 eV of the Fermi level the density of states, per eV and atom and averaged over about 0.1 eV, is highest (0.89) at +0.40 eV. It stays above half of that from +0.18 to +0.78 eV. Within 1.5 eV of the Fermi level it is lowest (0.21) at −0.30 eV.", "The rest of the states lies in shells that aren't named, such as most elements' outer s, or in no orbital, as between the atoms. At the Fermi level it is so large that the named shells are a poor description. Most metals' empty p shells aren't projected on, so their neighbours' counts and shares take in part of that weight.", "The remaining notes are on the crystal's structure and ground state.", "The crystal lies 69 meV per atom above another structure of this formula, one from our own calculations in space group P2_1/m."]}, "run_times": {"this_property": ["Our DFT code, r²SCAN single point with density of states (4 atoms, 9×9×9 k-mesh, 16×16×16 k-mesh for the density of states): 7 s on 4 vCPUs (AMD EPYC)."]}}